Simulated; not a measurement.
{"film": "Mo2N", "face": "β-Mo₂N(001)", "precursor": "MoCl4", "co_reactants": ["(CH3)2NNH2"], "about": "A calculated cycle of thermal atomic layer deposition (ALD), in growth on one face of the film itself, so it says nothing of nucleation on another material. Its values are calculated, and use a measurement only where they say so. The precursor and the process may never have been tried, and volatility wasn't calculated. * marks an adsorbed species, (g) a gas and (s) a solid. Formulas show which atoms are joined, and no multiple bonds.", "caveat": "In rev-vdW-DF2's tests of this slab with Cl, CO and an adatom, a finer k-mesh than the energies' moved an energy of adsorption by up to 0.03 eV (1.3%), a wider cell (where the site was the same) by 0.01 eV (0.4%), and more held layers by 0.01 eV (0.6%), where the percentages are of those energies' mean size. In rev-vdW-DF2 3.5% of the bulk crystal's phonon modes are imaginary, down to 125i cm⁻¹, so it may distort, though this slab didn't. By that functional's static energies this ending would take up more N wherever the film is stable, so a lone fragment here binds to a face that would probably be partly covered. Vibrations are taken on a rigid slab, so by the reduced mass the stretch of a bond to one of its N, other than H's, can be a quarter or more too low. The film is taken to be this form of the crystal, though it may grow in another, or be amorphous.", "series": ["Thermal ALD on β-Mo₂N(001) with (CH3)2NNH2, in which the metal's precursor changes", "Thermal ALD on β-Mo₂N(001) from MoCl4, in which the co-reactant changes", "Thermal ALD from MoCl4 and (CH3)2NNH2, in which the film or its face changes"], "conditions": "MoCl4 at 10 Pa for 2 s, then (CH3)2NNH2 at 100 Pa for 10 s, each followed by 5 s in vacuum. Single MoCl4 units are in equilibrium with larger molecules, which are taken to land as such units with no barrier.", "method": {"slab": "The slab was cut from the crystal at rev-vdW-DF2's lattice (a = 4.244, c = 7.987 Å), and is 10.3 Å thick, with its lowest 67% of atoms held and Mo and N outermost. In rev-vdW-DF2 it had the lowest surface energy of 12 endings with the film's own formula, of 8 low-index faces that aren't polar, each in its smallest cell.", "dft": "Plane-wave PAW DFT in our DFT code. Each adsorbed fragment and each step was calculated alone on a slab about 11 to 14 Å wide. Learned potentials proposed poses and paths, and rev-vdW-DF2 gave the structures and the adsorbates' harmonic vibrations. r²SCAN+rVV10, optB88-vdW and RPBE are single points on those. optB88-vdW is close kin to rev-vdW-DF2, so their agreement shows little. RPBE has no dispersion, and can leave a molecule unbound on those structures, which acts as a false barrier to its landing, so its kinetics means little for bulky precursors.", "network": "The steps were listed by rule: the loss of each ligand, the scissions of small fragments, chosen transfers of H and of ligands, and the ways to volatile products. A step outside that list may be faster. A metal complex or silane that any of our cycles doses is taken only in the pose in which it lands, even where a step makes it on the face. Some have a form that is lower by 0.2 to about 2 eV, so such a step can be far too slow. A larger ligand breaks down only by the one or two routes that a rough search with the learned potential PET-MAD found easiest, and takes H in one order. That choice matters: for one Ru precursor, adding other cycles' carbon fragments cut the growth 7 to 600 times, and the precursor's own deposition thousands of times. On a nitride the metal can also take one NH3, or a fragment of it, which may have fewer H as ligands leave. It keeps that while its other ligands leave in one assumed order. The metal and its N then join a nitride as at a kink, bare or with one adsorbed O, or in the further run with one halogen, and nitrides can grow in every run. No N bridges two adsorbed metal atoms, and the slab's own N can be bonded to, but leaves only by way of the solid. An amine or a hydrazine gives the metal N only by breaking on the face. For crowding, species with only N, H and the metal count as a co-reactant's, whichever reactant brought their N.", "rates": "Harmonic transition-state theory, on the adsorbates' own modes less a saddle's lowest, with those under 50 cm⁻¹ raised to that, and ideal gases with their full entropy. There's no tunnelling, and equivalent paths count once. Diffusion and a molecule's landing in its adsorbed state are assumed to have no barrier. An atom joins or leaves a solid, with no barrier, as a bare adatom. On a flat face a lone one usually lies well above the solid, so the last ligand may leave more easily at a real step or island. A metal atom can also do so with one of the face's O, as at a kink, and in a further run with one halogen. Either can give etching, which may or may not be real. Where DFT's layers of a compound film's own elements, or of Al or Zn, gather into islands, atoms also pass straight between those and the solids, which can speed etching as well as growth, though a step's values are a lone adatom's. Other atoms first have to leave theirs.", "simulation": "Our own mean-field rate equations, with 15 sites a nm² and nothing fitted to measurements, ran from the clean face for up to 100 cycles. Residues can go on building up for thousands, so even a growth that isn't marked as still changing may later fall, or stop. By-products never return, one with a metal, Si or B but no C or H leaves no faster than its vapour pressure in that functional allows (where it isn't also a reactant, and the calculated solids and 100 Pa of O2 can make it up; RPBE's is often many powers of ten above the others', and can give false etching), and the face keeps its structure. In a cycle, residues stay on top and block the face, and a solid that their chemical potentials favour is only noted. The precursor was also run by itself, on the steps that all its cycles on this face share, and once more with its metal's carbides, nitrides, oxides and phosphides free to grow and one atomic layer of the film within reach. Any carbon of its own can also become graphite, with no barrier, in a third such run, and in no other. In those three its own O, and its N except on a nitride, are crowded as its other fragments are. No other solid has a surface of its own, so the model can miss the growth of an oxide that ends a real window. The cycles ended sooner only where they repeated exactly, or were very slow to integrate. Any others are marked as still changing if their deposit varied by over 5% plus 0.005 atoms a nm² in the last 30, unless they swing. A swing's mean can depend on the time steps. The metal and each calculated compound of the film's two elements can grow, with no barrier to nucleation or to mixing, though a bare metal atom reaches a compound only through its pure solid, and one atomic layer of the earlier film can react in each cycle, or in the whole of a reactant's run by itself. Many windows rest on that depth. Bare foreign adatoms that are under 1e-20 a site name no solid, unless the face also holds islands of them, or bare carbon chains.", "crowding": "A fragment's binding weakens as in DFT's layers of it, or of one with the same two or more atoms other than H, and steeply beyond the densest, which a small cell can make too sharp for a large ligand. Any other, and NH3, is raised by the layer's spreading pressure times its van der Waals footprint, and if it's volatile by at most its binding. Any attraction in DFT's layers is left out, unless single atoms gather into islands. A gas with a calculated vapour pressure counts as volatile above 1e-4 Pa, a sharp switch that can itself start or stop the growth. Only this cycle's own layers lend their curves, so another cycle on this face may crowd the same fragment differently. A molecule that may lie on top of the layer takes almost no room, so one that evaporates slowly can pile up past a layer. A metal complex's saddle is raised as its reactants are, and any other by the mean of its two sides. There are no hydrogen bonds between unlike species, so NH3 and H2O are hindered too much. In 5678 of our rev-vdW-DF2 calculations of a fragment or a saddle in a layer of another, made after this rule was chosen, the mean rise was 0.52 eV, and 0.80 eV by this rule, whose mean error was 0.50 eV (77% of the rises' mean size). 40% of those layers were of O, CO, Cl or F, and 75% on pure metals. A full layer can jam, since a step's products need their whole size in it, which can give a false lack of growth. Growth can be very sensitive to those sizes: making one residue 7% smaller cut one cycle's a hundredfold, and giving fragments that differ only in H their own sizes, in place of one, moved some onsets by over 200 K, in several functionals alike. The model also assumes that H crowds only H, that bare metal atoms crowd only each other, that a co-reactant's own O, N, halogen, Si, B, Al or Zn species crowd only each other (but for O beside a halide or oxide precursor), and that all the rest crowd each other. In DFT's layers those groups do crowd each other. The assumption stands in for a real layer's defects and for reactions on top of it, so the groups' amounts can add up to more than a real face holds. One further run has a single group. Where a layer was calculated in two cells, and its lone fragment binds more strongly in the wider one than in the narrower, that gain is left out, as is any smaller repulsion."}, "checks_against_measurements": ["This model missed our pass mark against published processes (70% of each outcome right, and temperatures within 50 K, better than guessing their median and 75% in order). So did an earlier version, whose cases guided its changes. It ran at its own doses, on flat faces, and is fitted to no case, but wasn't built blind to any. Growth counted, self-limited or not, at any temperature that the paper tried, unless one foreign solid stayed favoured. The figures are rev-vdW-DF2's. Its new cases are too few for a pass. Of 6 processes that grew the metal, it grew it in 3, but all of those are just old cases with one more dose. In 6 that grew an oxide or a nitride, it grew no metal, but nothing else either. For 7 precursors, its temperatures of decomposition were a mean 219 K from the published ones (42% of the absolute temperature; +162 K with its sign), or 120 K (23%; +40 K) if their carbon can become graphite, against 85 K for guessing their median. Many of the published ones are only upper bounds, and one is disputed. On the old cases, which are no test of the changes, it grew the metal in 19 of the 24 that did (RPBE in 4, and rev-vdW-DF2 in 2 if every adsorbate crowds every other), and wrongly in 3 of the 11 that didn't. It was off by 78 K (16%; +58 K) in 18 lowest reported temperatures of growth, against 47 K for guessing, and by 267 K (50%; +255 K) in 8 of decomposition, or 126 K (24%; +37 K) with graphite, against 86 K. Temperatures outside 50 to 650 °C count as those ends, and without graphite 9 of the 15 precursors didn't decompose below 650 °C. Most of the processes that grew the metal burn the ligands of Ru, Rh or Ir, and none confirms the model's growth from a chloride, or of a silicide or an aluminide.", "The model also missed our pass mark on published processes for Co, Cu, Ni, Pt, W and four nitrides, with no silicide or aluminide among them. They were listed beforehand, but the model was then changed after runs on closely related cycles, and a few weren't calculated. In rev-vdW-DF2 it grew the metal in 13 of 15 that did (7 if every adsorbate crowds every other, and 4 in RPBE), though two of those were only a Cu precursor's own decomposition. The count stayed at 13 until more of nitrogen's steps were added, which made it 14, but that came after these results had been seen, so the gain is no test. It grew the metal in just 2 of 12 more that had been set aside as poorer tests. It grew a conducting nitride in 2 of 10 that did, and only from 450 °C. Of 28 that gave an oxide, another nitride or nothing, it wrongly grew the conductor in 11 (4 with that crowding), and nothing in 14. With O₂ or O₃ as the only co-reactant, all 12 processes of Co, Cu, Ni and W really gave oxides, but it gave the metal in 7. It was off by a mean 122 K (23% of the absolute temperature; +89 K with its sign) in 11 lowest reported temperatures of growth, most of all on the nitrides, against 79 K for guessing their median. In 11 temperatures of decomposition, many only bounds and none on Cu or Ni, it was off by 264 K (51%; +264 K), or 135 K (26%; +84 K) with graphite, against 66 K. Those figures count as 650 °C the 2 that didn't grow below that, and the 7 that didn't decompose (1 with graphite).", "Against the tabulated enthalpies of 26 whole reactions of 12 precursors (halides, carbonyls and RuO₄), for each molecule of precursor, the mean absolute error was 1.57 eV (47% of the mean size) in rev-vdW-DF2, 1.59 (47%) in r²SCAN+rVV10, 1.94 (57%) in optB88-vdW and 1.76 (52%) in RPBE. Every one was too far uphill in every method, so the methods' spread doesn't show this error. VASP repeated three of them in all but RPBE, and was a further 0.05 to 0.36 eV uphill (2% to 13% of the error). In rev-vdW-DF2, 93 differences between them of over 0.3 eV (5.1 on average) were 15% off, and 95% had the right sign. So rev-vdW-DF2 missed our pass mark (0.5 eV and 15%). For 3 that burn two precursors' ligands, the mean absolute error was 5.53 eV (8.9% of the mean size) in rev-vdW-DF2, 4.46 (7.1%) in r²SCAN+rVV10, 5.67 (9.1%) in optB88-vdW and 4.88 (7.8%) in RPBE. So rev-vdW-DF2 missed our pass mark (the same).", "Against 15 barriers of small molecules on Ru, Rh, Ir and NiAl, derived from measurements (three are those of functionals that match molecular beams, one of them RPBE), the mean absolute error was 0.41 eV (46% of the mean size) in rev-vdW-DF2, 0.50 (55%) in r²SCAN+rVV10, 0.35 (39%) in optB88-vdW and 0.16 (18%) in RPBE. On average rev-vdW-DF2 put the 7 from the gas 0.56 eV (77%) too low, the 5 splittings on the surface 0.29 eV (31%) too low and the 3 recombinations 0.28 eV (22%) too high. In rev-vdW-DF2, 29 differences between them of over 0.2 eV (0.87 on average) were 58% off, and 86% had the right sign. So rev-vdW-DF2 missed our pass mark (0.2 eV and 25%, with differences under 50% off and 85% right in sign). RPBE met it. Trends between faces are barely tested. No measured case had a halogen, a precursor or a large ligand, or was on Mo or a silicide.", "Against 9 binding energies of H, O and small molecules on Ru, Rh and Ir, derived from measurements, the mean absolute error was 0.33 eV (29% of the mean size) in rev-vdW-DF2, 0.49 (43%) in r²SCAN+rVV10, 0.33 (29%) in optB88-vdW and 0.29 (25%) in RPBE. In rev-vdW-DF2, all of them were too strong. RPBE's error is mostly that of NH₃ and two alkanes, which it binds too weakly or not at all. In rev-vdW-DF2, 7 differences between them of over 0.2 eV (0.61 on average) were 25% off, and 100% had the right sign. So rev-vdW-DF2 missed our pass mark (0.2 eV and 25%, with differences under 50% off and 85% right in sign). Trends between faces are barely tested. No measured case had a halogen, a precursor or a large ligand, or was on Mo or a compound."], "this_network": {"fragments": 89, "steps": {"with a saddle": 157, "with no saddle on their lowest proposed path": 3, "with an estimated top": 17, "dropped, since a fragment of theirs falls apart by itself": 1, "left out for want of a value": 2}, "layers": 13, "left_out": ["MoCl2* + H* → MoCl* + HCl*", "Mo(NH2)Cl2* + H* → Mo(NH2)Cl* + HCl*"]}, "how_steps_are_given": "Each functional's list is the reaction energy and the barrier (electronic, in eV), and log10 of the rate constant per second at 200, 300 and 400 °C. All are for the bare face, and count from reactants that lie apart, so crowding changes them. A rate is the constant times each reactant's coverage, and a landing's is for one site at its dose's pressure. The bonds and the prefactor are rev-vdW-DF2's, and the prefactor goes with the electronic barrier at 300 °C. The lists of fastest steps rank only scissions, chosen transfers and desorption, and not additions or most other reverse steps, which may be faster.", "cycle": {"simulation": "rev-vdW-DF2's at 400 °C", "outcome": "no growth of Mo2N, with solid C favoured", "route": "A closed route for one unit of film, which doesn't run at any useful rate. It's pieced together from the commonest steps in any of that simulation's cycles, with a preference for taking up a co-reactant and for ordinary by-products.", "net": {"reaction": "2 MoCl4(g) + 8/3 (CH3)2NNH2(g) → Mo2N(s) + 8/3 CH3NCH2(g) + 5/6 N2(g) + 8 HCl(g)", "electronic energy, and free energy at 200, 300 and 400 °C with each gas at 1 bar, in eV": {"rev-vdW-DF2": [1.28, -4.12, -5.03, -5.95], "r²SCAN+rVV10": [2.51, -2.9, -3.81, -4.73], "optB88-vdW": [1.66, -3.75, -4.66, -5.58], "RPBE": [1.51, -3.9, -4.81, -5.73]}, "agreement": "The functionals agree on the sign at 300 °C, where they differ by up to 1.22 eV, or 27% of its mean size."}, "doses": [{"dose": "MoCl4", "sum": "2 MoCl4(g) + N* → Mo2N(s) + 8 Cl*", "steps": [{"step": "MoCl4(g) → MoCl4*", "times": "2", "rev-vdW-DF2": [-5.88, 0.0, 3.7, 3.7, 3.6], "r²SCAN+rVV10": [-6.46, 0.0, 3.7, 3.7, 3.6], "optB88-vdW": [-6.0, 0.0, 3.7, 3.7, 3.6], "RPBE": [-3.81, 0.0, 3.7, 3.7, 3.6]}, {"step": "MoCl4* → MoCl3* + Cl*, with no saddle by assumption", "times": "2", "note": "Many starts of MoCl4* fell apart as they relaxed on the learned potential PET-MAD, so the simulation lets it split and rejoin with no saddle, beside any path that has one. DFT didn't test that.", "reaction_energy_eV": {"rev-vdW-DF2": 0.16, "r²SCAN+rVV10": 0.51, "optB88-vdW": 0.29, "RPBE": 0.21}}, {"step": "MoCl3* → MoCl2* + Cl*", "times": "2", "rev-vdW-DF2": [-0.37, 0.0, 12.3, 12.3, 12.3], "r²SCAN+rVV10": [-0.35, 0.0, 12.3, 12.3, 12.3], "optB88-vdW": [-0.36, 0.0, 12.3, 12.3, 12.3], "RPBE": [-0.35, 0.0, 12.4, 12.4, 12.4], "bonds_at_the_saddle": "Mo–Cl 3.16 Å", "log10_prefactor": 12.3}, {"step": "MoCl2* → MoCl* + Cl*", "times": "2", "rev-vdW-DF2": [0.31, 0.63, 6.4, 7.5, 8.4], "r²SCAN+rVV10": [0.36, 0.57, 6.9, 8.0, 8.7], "optB88-vdW": [0.35, 0.67, 6.0, 7.2, 8.0], "RPBE": [0.18, 0.73, 5.3, 6.6, 7.6], "bonds_at_the_saddle": "Mo–Cl 3.13 Å", "log10_prefactor": 13.1}, {"step": "MoCl* → Mo* + Cl*", "times": "2", "rev-vdW-DF2": [0.43, 0.55, 6.4, 7.5, 8.2], "r²SCAN+rVV10": [0.54, 0.54, 6.5, 7.5, 8.2], "optB88-vdW": [0.42, 0.53, 6.7, 7.7, 8.3], "RPBE": [0.76, 0.82, 3.6, 5.1, 6.1], "bonds_at_the_saddle": "Mo–Cl 3.15 Å", "log10_prefactor": 12.3}, {"step": "Mo* → Mo(s)", "times": "2", "reaction_energy_eV": {"rev-vdW-DF2": -2.04, "r²SCAN+rVV10": -2.27, "optB88-vdW": -1.96, "RPBE": -2.14}}, {"step": "2 Mo(s) + N* → Mo2N(s)", "reaction_energy_eV": {"rev-vdW-DF2": 0.17, "r²SCAN+rVV10": 0.2, "optB88-vdW": 0.15, "RPBE": 0.36}}]}, {"dose": "(CH3)2NNH2", "sum": "8/3 (CH3)2NNH2(g) + 8 Cl* → 8/3 CH3NCH2(g) + 5/6 N2(g) + 8 HCl(g) + N*", "steps": [{"step": "(CH3)2NNH2(g) → (CH3)2NNH2*", "times": "8/3", "rev-vdW-DF2": [-1.85, 0.0, 5.0, 5.0, 4.9], "r²SCAN+rVV10": [-2.02, 0.0, 5.0, 5.0, 4.9], "optB88-vdW": [-1.9, 0.0, 5.0, 5.0, 4.9], "RPBE": [-0.53, 0.0, 4.7, 4.0, 3.5]}, {"step": "(CH3)2NNH2* → N(CH3)2* + NH2*", "times": "8/3", "rev-vdW-DF2": [-1.8, 0.19, 11.6, 11.9, 12.1], "r²SCAN+rVV10": [-1.93, 0.26, 10.9, 11.3, 11.6], "optB88-vdW": [-1.86, 0.17, 11.9, 12.1, 12.3], "RPBE": [-1.76, 0.2, 11.5, 11.8, 12.0], "bonds_at_the_saddle": "N–N 1.78 Å", "log10_prefactor": 13.6}, {"step": "N(CH3)2* → CH3NCH2* + H*", "times": "8/3", "rev-vdW-DF2": [-0.66, 0.49, 8.9, 9.6, 10.0], "r²SCAN+rVV10": [-0.59, 0.54, 8.4, 9.1, 9.7], "optB88-vdW": [-0.51, 0.58, 8.0, 8.8, 9.3], "RPBE": [-0.36, 0.7, 6.7, 7.7, 8.4], "bonds_at_the_saddle": "C–H 1.48 Å", "log10_prefactor": 13.9}, {"step": "CH3NCH2* → CH3NCH2(g)", "times": "8/3", "rev-vdW-DF2": [2.5, 2.5, -8.4, -3.8, -0.6], "r²SCAN+rVV10": [2.68, 2.68, -10.3, -5.4, -1.9], "optB88-vdW": [2.44, 2.44, -7.8, -3.3, -0.2], "RPBE": [1.28, 1.28, 4.6, 6.9, 8.5], "log10_prefactor": 18.2}, {"step": "NH2* → NH* + H*", "times": "8/3", "rev-vdW-DF2": [-0.28, 1.1, 2.9, 4.7, 6.0], "r²SCAN+rVV10": [-0.14, 1.23, 1.5, 3.5, 5.0], "optB88-vdW": [-0.21, 1.15, 2.4, 4.3, 5.6], "RPBE": [-0.09, 1.25, 1.4, 3.4, 4.9], "bonds_at_the_saddle": "N–H 1.34 Å", "log10_prefactor": 14.4}, {"step": "NH* → H* + N*", "times": "8/3", "rev-vdW-DF2": [-0.07, 1.09, 2.9, 4.7, 6.0], "r²SCAN+rVV10": [-0.04, 1.09, 2.9, 4.7, 5.9], "optB88-vdW": [-0.01, 1.12, 2.5, 4.4, 5.7], "RPBE": [0.01, 1.11, 2.6, 4.5, 5.8], "bonds_at_the_saddle": "N–H 1.45 Å", "log10_prefactor": 14.3}, {"step": "Cl* + H* → HCl*", "times": "8", "rev-vdW-DF2": [2.0, 2.06, -9.1, -5.2, -2.5], "r²SCAN+rVV10": [2.1, 2.12, -9.8, -5.8, -3.0], "optB88-vdW": [1.96, 2.03, -8.8, -5.0, -2.3], "RPBE": [1.79, 1.84, -6.8, -3.3, -0.9], "bonds_at_the_saddle": "Cl–H 1.41 Å", "log10_prefactor": 12.9}, {"step": "HCl* → HCl(g)", "times": "8", "rev-vdW-DF2": [0.44, 0.44, 9.8, 10.4, 10.9], "r²SCAN+rVV10": [0.52, 0.52, 8.9, 9.7, 10.3], "optB88-vdW": [0.47, 0.47, 9.5, 10.2, 10.7], "RPBE": [-0.04, 0.0, 13.0, 13.1, 13.1], "log10_prefactor": 14.3}, {"step": "2 N* → N2*", "times": "5/6", "rev-vdW-DF2": [1.16, 2.63, -15.4, -10.5, -7.1], "r²SCAN+rVV10": [1.11, 2.58, -14.9, -10.0, -6.7], "optB88-vdW": [1.17, 2.56, -14.7, -9.9, -6.6], "RPBE": [1.05, 2.5, -14.0, -9.3, -6.1], "bonds_at_the_saddle": "N–N 2.15 Å", "log10_prefactor": 12.6}, {"step": "N2* → N2(g)", "times": "5/6", "rev-vdW-DF2": [1.45, 1.45, 1.8, 4.4, 6.2], "r²SCAN+rVV10": [1.52, 1.52, 1.1, 3.8, 5.7], "optB88-vdW": [1.38, 1.38, 2.6, 5.0, 6.8], "RPBE": [0.55, 0.55, 11.4, 12.3, 12.9], "log10_prefactor": 17.1}]}]}, "competing_reactions": {"fastest_steps_of_each_reactant_and_ligand": {"MoCl4*": [{"step": "MoCl4* → MoCl3* + Cl*, with no saddle by assumption", "values": "as above"}, {"step": "MoCl4* → MoCl3* + Cl*", "rev-vdW-DF2": [0.16, 0.53, 7.0, 8.0, 8.7], "r²SCAN+rVV10": [0.51, 0.9, 3.0, 4.7, 5.9], "optB88-vdW": [0.29, 0.65, 5.7, 6.9, 7.8], "RPBE": [0.21, 0.64, 5.8, 7.0, 7.8], "bonds_at_the_saddle": "Mo–Cl 2.94 Å", "log10_prefactor": 12.6}, {"step": "MoCl4* + H* → MoCl3* + HCl*", "note": "Its top isn't a converged saddle, but is held where a learned potential's was.", "rev-vdW-DF2": [2.16, 2.59, -13.7, -8.8, -5.4], "r²SCAN+rVV10": [2.61, 2.77, -15.7, -10.4, -6.7], "optB88-vdW": [2.24, 2.75, -15.4, -10.2, -6.5], "RPBE": [2.0, 2.61, -14.0, -9.0, -5.5], "log10_prefactor": 13.9}, {"step": "MoCl4* → MoCl4(g)", "rev-vdW-DF2": [5.88, 5.88, -42.9, -32.1, -24.6], "r²SCAN+rVV10": [6.46, 6.46, -49.1, -37.3, -29.0], "optB88-vdW": [6.0, 6.0, -44.2, -33.3, -25.6], "RPBE": [3.81, 3.81, -20.9, -14.0, -9.2], "log10_prefactor": 19.5}], "(CH3)2NNH2*": [{"step": "(CH3)2NNH2* → N(CH3)2* + NH2*", "values": "as above"}, {"step": "(CH3)2NNH2* → CH3N(CH2)NH2* + H*", "rev-vdW-DF2": [-0.49, 0.63, 7.2, 8.1, 8.7], "r²SCAN+rVV10": [-0.49, 0.68, 6.7, 7.7, 8.4], "optB88-vdW": [-0.43, 0.72, 6.3, 7.3, 8.1], "RPBE": [-0.3, 0.8, 5.4, 6.6, 7.5], "bonds_at_the_saddle": "C–H 1.46 Å", "log10_prefactor": 13.7}, {"step": "(CH3)2NNH2* → (CH3)2NNH2(g)", "rev-vdW-DF2": [1.85, 1.85, -0.8, 2.4, 4.7], "r²SCAN+rVV10": [2.02, 2.02, -2.6, 0.9, 3.4], "optB88-vdW": [1.9, 1.9, -1.2, 2.1, 4.4], "RPBE": [0.53, 0.53, 13.0, 13.1, 13.1], "log10_prefactor": 18.7}]}, "the_precursor_alone": {"about": "One dose and purge of the precursor on the clean face at 400 °C, in rev-vdW-DF2's simulation.", "gases_given_off_less_taken_up_per_nm2": {"MoCl4(g)": -2.1, "MoCl3(g)": 0.0087}, "left_on_each_nm2": {"Cl*": 5.5, "N*": 5.0, "MoCl4*": 0.69}, "one_of_its_routes": "MoCl4(g) → MoCl4*", "steps": [{"step": "MoCl4(g) → MoCl4*", "values": "as above"}]}, "by_thermodynamics": {"about": "Each reactant's most favourable overall reaction by itself or with the film, whatever its rate, among the calculated solids and this network's gases, by rev-vdW-DF2's free energy at 300 °C.", "MoCl4": {"reaction": "Mo2N(s) + MoCl4(g) → 2 MoCl2(s) + MoN(s)", "electronic energy, and free energy at 200, 300 and 400 °C with each gas at 1 bar, in eV": {"rev-vdW-DF2": [-2.56, -1.28, -1.04, -0.79], "r²SCAN+rVV10": [-2.58, -1.3, -1.05, -0.8], "optB88-vdW": [-2.72, -1.44, -1.19, -0.94], "RPBE": [-1.1, 0.18, 0.43, 0.68]}, "agreement": "The functionals disagree on the sign at 300 °C, where they differ by up to 1.62 eV, or 175% of its mean size."}, "(CH3)2NNH2": {"reaction": "6 Mo2N(s) + (CH3)2NNH2(g) → 2 Mo2C(s) + 8 MoN(s) + 4 H2(g)", "electronic energy, and free energy at 200, 300 and 400 °C with each gas at 1 bar, in eV": {"rev-vdW-DF2": [-3.08, -5.1, -5.33, -5.57], "r²SCAN+rVV10": [-3.04, -5.06, -5.3, -5.54], "optB88-vdW": [-3.21, -5.23, -5.47, -5.71], "RPBE": [-1.44, -3.46, -3.69, -3.93]}, "agreement": "The functionals agree on the sign at 300 °C, where they differ by up to 1.78 eV, or 36% of its mean size."}}, "decomposition_in_the_gas": {"method": "Single points in Gaussian bases in our DFT code, on PBE0-D3(BJ) structures, for the single steps that a search with the learned potential OrbMol-v2 found likeliest. Saddles have transition-state theory's rates, and bonds that break without one a ceiling, from rejoining at every collision. The rates are for 10 Pa of the vapour in 100 Pa of N2, and are forward ones alone, so less is lost where the products rejoin. Surfaces, chains and routes of several steps aren't counted, and can be far faster. Against 5 measured rates of silanes' and aluminium alkyls' eliminations at high pressure, the rates were off by a mean factor of 18.1 in ωB97M-V, 19.8 in PBE0-D3(BJ) and 86.0 in r²SCAN-D4. As free-energy barriers, in ωB97M-V, 8 differences between them of over 0.2 eV (0.68 on average) were 29% off, and 100% had the right sign. So ωB97M-V missed our pass mark (tenfold, with differences under 50% off and 85% right in sign). No transition metal's rate was checked, nor the slowing at low pressure. These rates aren't in the simulation.", "MoCl4": {"fastest_at_400_°C": "MoCl4 → MoCl3 + Cl", "log10 of a ceiling on the calculated channels' forward rate per second at 200, 300 and 400 °C": {"ωB97M-V": [-19.1, -13.3, -9.4], "PBE0-D3(BJ)": [-20.2, -14.2, -10.2], "r²SCAN-D4": [-22.6, -16.1, -11.7], "ωB97M(2)": [-20.0, -14.1, -10.0], "CCSD(T)": [-18.8, -13.1, -9.2]}}, "(CH3)2NNH2": {"fastest_at_400_°C": "(CH3)2NNH2 → N(CH3)2 + NH2", "log10 of a ceiling on the calculated channels' forward rate per second at 200, 300 and 400 °C": {"ωB97M-V": [-9.6, -4.9, -1.7], "PBE0-D3(BJ)": [-8.5, -4.0, -1.1], "r²SCAN-D4": [-6.3, -2.5, 0.1], "ωB97M(2)": [-10.2, -5.3, -2.0], "CCSD(T)": [-9.4, -4.7, -1.6]}}}}, "simulated_growth": {"about": "Simulated every 25 °C. Growth is the metal's atoms a nm² in the last cycle, and counts from 0.15. It's unlimited, as in chemical vapour deposition, if it's over 30 or if a dose of the precursor by itself still deposits over a quarter as much after 200 to 1,900 s of it, on the shared steps, which lack any traps or routes that this cycle's add. That deposit may then still be changing, by tenfold or more. What one reactant deposits otherwise is named at about that share, and etching is a net loss of the metal. Such rates assume an endless supply of gas. Self-limited growth needn't be saturated, since the cycle may clear the residues that stop a reactant by itself. A window is where growth is self-limited, the metal's share of the deposit is within 9 at.% of the film's, the precursor doesn't go on depositing with its residues, and no foreign solid is named. One is named only if it's favoured at the end of every dose (in unlimited growth, of the precursor's), among the elements and the incomplete set of compounds, nearly all binary, that were calculated. The face also has to hold over one atom a nm² of each of its foreign elements, even if only in whole ligands, so a solid may be favoured within a window too. Of several, the one that gains most for each of its atoms is named, though another may be more stable. All four functionals put every checked deposition from a halide, a carbonyl or RuO4 too far uphill, by about half of its enthalpy's mean size, so a lack of growth, or etching, may be false even where they agree.", "doubt": "On a nitride the model has only some of the states through which a real cycle may run, and the metal has to lose its halogens and organic ligands before it joins the film. That can decide the outcome, so a lack of growth may be false.", "rev-vdW-DF2": {"outcomes": {"50 to 150 °C": "no growth of Mo2N, with solid MoCl2 favoured", "175 to 625 °C": "no growth of Mo2N, with solid C favoured", "650 °C": "etching, with solid C favoured"}, "°C": [100, 150, 200, 250, 300, 350, 400], "Mo in a cycle": [0, 0, 0, 0, 0, 0, 0], "N in a cycle": [0, 0, 0.028, 0, 0.014, 0, 0], "Mo from the precursor alone": [0, 0, 0, 0, 0, 0, 0], "still_changing_in_the_last_cycle": "300 and 350 °C", "at_400_°C_where_the_cycles_give_no_growth": {"left_on_each_nm2": {"N*": 5.8, "Cl*": 5.2, "C*": 3.6, "C2*": 0.066}, "most_limiting_step": "Cl* + H* → HCl*, in the dose and purge of (CH3)2NNH2. Its barrier on the bare face is 2.06 eV. Made ten times faster both ways, it raises the growth a few cycles later from 2.3e-07 to 4e-07, the most of 6 tried that pile up no residue. Over the last 20 of 200 more cycles the mean growth is 4.4e-06 with that haste, and 4e-08 without."}}, "r²SCAN+rVV10": {"outcomes": {"50 to 250 °C": "no growth of Mo2N, with solid MoCl2 favoured", "275 to 575 °C": "no growth of Mo2N, with solid C favoured", "600 to 650 °C": "etching, with solid C favoured"}, "°C": [100, 150, 200, 250, 300, 350, 400], "Mo in a cycle": [0, 0, 0, 0, 0, 0, 0], "N in a cycle": [0, 0, 0, 0.0063, 0.03, 0.042, 0], "Mo from the precursor alone": [0, 0, 0, 0, 0, 0, 0], "still_changing_in_the_last_cycle": "300 °C", "at_400_°C_where_the_cycles_give_no_growth": {"left_on_each_nm2": {"N*": 6.8, "Cl*": 5.4, "C*": 3.2, "C2*": 0.098}}}, "optB88-vdW": {"outcomes": {"50 to 175 °C": "no growth of Mo2N, with solid MoCl2 favoured", "200 to 525 °C": "no growth of Mo2N, with solid C favoured", "550 to 650 °C": "etching, with solid C favoured"}, "°C": [100, 150, 200, 250, 300, 350, 400], "Mo in a cycle": [0, 0, 0, 0, 0, 0, 0], "N in a cycle": [0, 0, 0.037, 0, 0, 0, 0], "Mo from the precursor alone": [0, 0, 0, 0, 0, 0, 0], "still_changing_in_the_last_cycle": "225 °C", "at_400_°C_where_the_cycles_give_no_growth": {"left_on_each_nm2": {"N*": 11, "Cl*": 5.5, "C*": 3.4}}}, "RPBE": {"outcomes": {"50 to 250 °C": "no growth of Mo2N", "275 to 325 °C": "no growth of Mo2N, with solid MoCl2 favoured", "350 to 425 °C": "no growth of Mo2N", "450 to 550 °C": "etching", "575 to 650 °C": "etching; a dose converts or removes nearly all of the main solid within reach, so the amounts may depend on that assumed depth"}, "°C": [100, 150, 200, 250, 300, 350, 400], "Mo in a cycle": [0, 0, 0, 0, 0, 0, -0.021], "N in a cycle": [0, 0, 0, 0, 0, 0, 0], "Mo from the precursor alone": [0, 0, 0, 0, 0, 0, 0], "still_changing_in_the_last_cycle": "250 °C", "at_400_°C_where_the_cycles_give_no_growth": {"left_on_each_nm2": {"Cl*": 6.1, "N*": 5.7}}}, "rev-vdW-DF2, if every adsorbate crowds every other": {"50 to 425 °C": "no growth of Mo2N", "450 to 475 °C": "self-limited growth, off the film's composition", "500 to 625 °C": "no growth of Mo2N", "650 °C": "self-limited growth, off the film's composition"}, "rev-vdW-DF2, if a metal atom can join or leave the film with one halogen, as at a kink": {"50 to 150 °C": "no growth of Mo2N, with solid MoCl2 favoured", "175 to 525 °C": "no growth of Mo2N, with solid C favoured", "550 to 650 °C": "etching, with solid C favoured"}}, "one_simulated_cycle": {"about": "Cycle 100 of rev-vdW-DF2's simulation at 400 °C, on each nm². Only the largest amounts are given.", "doses": [{"dose": "MoCl4", "gases_given_off_less_taken_up": {}, "left_after_its_purge": {"N*": 5.7, "Cl*": 5.2, "C*": 3.6, "C2*": 0.067}, "change_in_solids": {}}, {"dose": "(CH3)2NNH2", "gases_given_off_less_taken_up": {"H2(g)": 0.022, "(CH3)2NNH2(g)": -0.013, "CH3NCH2(g)": 0.01}, "left_after_its_purge": {"N*": 5.8, "Cl*": 5.2, "C*": 3.6, "C2*": 0.066}, "change_in_solids": {}}]}, "simulated_window_up_to_400_°C": {"rev-vdW-DF2": "none", "r²SCAN+rVV10": "none", "optB88-vdW": "none", "RPBE": "none", "agreement": "No functional has one.", "rev-vdW-DF2, if every adsorbate crowds every other": "none", "rev-vdW-DF2, if the steps whose tops weren't found have no barrier": "none", "rev-vdW-DF2, if a metal atom can join or leave the film with one halogen, as at a kink": "none"}}